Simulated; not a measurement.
{"formula": "Ba3Sr4Au2", "space_group": "C2/m", "property": "relaxed structure and formation energy", "method": {"name": "r²SCAN", "program": "dft", "known_error": "On alloys and other crystals with few anions or none in our tests, it missed measured formation enthalpies by 0.05 eV per atom and volumes by 1.5% on average. Its competing phases and elements may have used any of our builds. Put on one zero, their energies agreed within 0.13 meV per atom in nine of ten, but about one magnetic run in fifty ended in another state."}, "notes": ["A learned potential took the relaxation's first steps, and DFT finished it. No distortion of lower symmetry was looked for, except any that an order of spins or orbitals brings, so the crystal may be unstable against one.", "The values with spin–orbit coupling rest on a further run, with no atom moved and the spins started along c. All the others leave it out.", "The hull is built from a list of measured and predicted phases of these elements, in the same method. Most of those were relaxed by a learned potential and then loosely by DFT, which in a few left the potential's cell as it was.", "In our tests the cohesive energies of 22 transition metals missed by 0.4 eV per atom on average, and a compound carries its elements' errors in proportion.", "The states at the Fermi level are averaged over about 0.1 eV.", "A label such as Ba1 counts that element's sites, in the structure's order.", "The formation energy is relative to bcc Ba, fcc Sr (ferromagnetic in r²SCAN, unlike the real metal; the moments lower that metal by about 8 meV per Sr atom) and fcc Au.", "Our list of phases has no other structure of this formula, so none was compared.", "r²SCAN can give a metal moments that are too large, or that the real one lacks, and can choose the wrong order."], "caution": "Some of these results are doubtful; see the notes after them.", "structure": {"cell": {"a": 21.373, "b": 4.546, "c": 10.861, "beta": 117.44}, "sites": [["Ba", "2a", 0, 0, 0], ["Ba", "4i", 0.3594, 0, 0.176], ["Sr", "4i", 0.0727, 0, 0.4282], ["Sr", "4i", 0.2927, 0, 0.6941], ["Au", "4i", 0.3195, 0, 0.4295]], "relaxed_in": "r²SCAN", "before_relaxation": {"source": "a calculated one from the Alexandria database", "space_group": "C2/m", "cell": {"a": 21.295, "b": 4.509, "c": 10.821, "beta": 117.55}, "sites": [["Ba", "2a", 0, 0, 0], ["Ba", "4i", 0.3598, 0, 0.1703], ["Sr", "4i", 0.0723, 0, 0.4293], ["Sr", "4i", 0.2962, 0, 0.6984], ["Au", "4i", 0.3183, 0, 0.424]]}}, "values": {"formation_energy_eV_per_atom": -0.359, "energy_above_hull_meV_per_atom": 44, "cohesive_energy_eV_per_atom": 2.6, "band_gap_eV": 0.0, "states_at_fermi_level_per_eV_per_atom": 0.74, "unenhanced_sommerfeld_coefficient_mJ_per_K2_per_mol_of_atoms": 1.74, "density_g_per_cm3": 4.1, "volume_Å3_per_atom": 52.03, "magnetic_order": "ferromagnetic", "kind_of_order_is_decided_in_this_method": false, "net_moment_μB_per_formula_unit": 0.51, "formation_energy_with_spin_orbit_eV_per_atom": -0.357, "band_gap_with_spin_orbit_eV": 0.0, "states_at_fermi_level_with_spin_orbit_per_eV_per_atom": 0.76, "dimensions_of_bonding": 3, "is_polar": false, "nearest_neighbours_Å": {"Sr–Au": 3.09, "Ba–Au": 3.24, "Ba–Sr": 4.17}, "neighbours": {"Ba1": "6 Sr (2 at 4.17 and 4 at 4.72 Å) and 6 Ba (2 at 4.55 and 4 at 4.81 Å) [cuboctahedron]", "Ba2": "1 Au at 3.24 Å, 7 Sr at 4.47 to 4.75 Å and 4 Ba (2 at 4.55 and 2 at 4.81 Å)", "Sr1": "2 Au at 3.09 Å (95° apart), 1 Sr at 4.07 Å and 1 Ba at 4.17 Å", "Sr2": "3 Au (2 at 3.12 and 1 at 3.18 Å), 7 Sr at 4.24 to 4.55 Å and 5 Ba (2 at 4.69, 2 at 4.72 and 1 at 4.75 Å)", "Au": "5 Sr (2 at 3.09, 2 at 3.12 and 1 at 3.18 Å) and 1 Ba at 3.24 Å"}, "lowest_mixture_of_other_formulas": [{"formula": "Sr7Au3", "space_group": "Pnma", "share_of_atoms": 0.591, "formation_energy_eV_per_atom": -0.539, "structure_is_by_analogy": true}, {"formula": "Ba13Sr2", "space_group": "P-1", "share_of_atoms": 0.229, "formation_energy_eV_per_atom": -0.022, "structure_is_from": "Alexandria"}, {"formula": "Ba3Au", "space_group": "P6_322", "share_of_atoms": 0.179, "formation_energy_eV_per_atom": -0.436, "structure_is_from": "our own calculations"}], "energy_above_that_mixture_meV_per_atom": 44}, "notes_on_the_results": {"notes": ["The Sr₇Au₃ in the mixture lies 2 meV per atom below a measured form, which is in space group P6_3mc (COD 1510514).", "The magnetic order is undecided, since no order with opposed spins was tried."]}, "run_times": {"relaxation_and_ground_state": ["The learned potential PET-MAD, first guess at the structure, which DFT may not use (9 atoms): 15 s on 4 vCPUs (AMD EPYC).", "r²SCAN single point, 2 runs (9 atoms): 18 s (80 k-points, light settings) and 66 s (24 k-points, spin-polarised) on 4 vCPUs (AMD EPYC).", "r²SCAN single point, 3 runs (9 atoms, 80 k-points, spin-polarised, light settings): 22 to 32 s each on 16 vCPUs (AMD EPYC), summing to 84 s.", "r²SCAN relaxation, 5 runs (9 atoms): from 15 s (80 k-points, 5 steps) to 94 s (225 k-points, spin-polarised, 4 steps) on 16 vCPUs (AMD EPYC), summing to 4.7 min.", "r²SCAN single point with band energies, 2 runs (9 atoms, 225 k-points, bands at 156 k-points, spin-polarised): 93 to 98 s each on 16 vCPUs (AMD EPYC).", "r²SCAN single point with density of states (9 atoms, 48 k-points, 384-point k-mesh for the density of states, spin-polarised): 38 s on 16 vCPUs (AMD EPYC).", "r²SCAN+SOC single point with density of states (9 atoms, 48 k-points, 384-point k-mesh for the density of states): 2.5 min on 16 vCPUs (AMD EPYC).", "Together these used 3.4 vCPU-hours."]}}